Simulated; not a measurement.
{"formula": "Pd14AuSn", "space_group": "Amm2", "property": "Mössbauer parameters", "of": {"nucleus": "197Au"}, "method": {"name": "r²SCAN", "program": "dft", "known_error": "Those of linear gold(I) were 11 to 38% too small, and those of square-planar gold(III) up to 1.9 mm/s off, most of all where the measured one is near zero. These runs use the DFT code's usual PAW data, as the ground state did."}, "notes": ["The hyperfine field rests on the calculated magnetic order, leaves out its orbital and dipolar parts, which can be as large, and isn't given as a value. It has hardly been tested at this nucleus, and may be several times off.", "Spin–orbit coupling is left out, which can move the gradients at and beside Au and Sn. In our tests it moved some heavy elements' by next to nothing, and Bi's in Bi₂Se₃ by over half.", "The gradients are those of the magnetic state, whose order, uneven filling of the orbitals or slight distortion can give a site a gradient or an asymmetry that the structure's symmetry forbids."], "caution": "The crystal's structure or ground state is in some doubt; see the notes after the results.", "structure": {"cell": {"a": 9.133, "b": 5.628, "c": 9.584}, "sites": [["Pd", "2a", 0, 0, 0], ["Pd", "2a", 0, 0, 0.4997], ["Pd", "4c", 0.2463, 0, 0.1685], ["Pd", "4c", 0.2491, 0, 0.6689], ["Pd", "4d", 0, 0.2497, 0.7497], ["Pd", "4e", 0.5, 0.2488, 0.0876], ["Pd", "8f", 0.2484, 0.2487, 0.9191], ["Au", "2b", 0.5, 0, 0.3371], ["Sn", "2b", 0.5, 0, 0.8374]], "relaxed_in": "r²SCAN", "starting_structure": "a calculated one from the Alexandria database"}, "values": {"sites": {"Au": {"isomer_shift_mm_per_s": null, "quadrupole_splitting_mm_per_s": 1.29, "Vzz_1e21_V_per_m2": 12.0, "asymmetry": 0.29, "Vzz_axis": "along b (towards a neighbouring Sn)", "contact_hyperfine_field_T": null}}}, "ground_state": {"method": "r²SCAN", "program": "dft", "energy_above_hull_meV_per_atom": 40, "magnetic_order": "ferromagnetic", "kind_of_order_is_decided_in_this_method": false}, "notes_on_the_results": {"notes": ["The parameters are for atoms at rest. Velocities are for the γ ray of 77.3 keV. The splitting has the sign of eQVzz, for the ground level's tabulated quadrupole moment Q of +547 mb (Stone, IAEA, INDC(NDS)-0833, 2021).", "At Au the isomer shift comes out as +1.07 mm/s.", "At Au the calculation gives a contact hyperfine field of −7.1 T, counted as positive along the crystal's net spin moment.", "By Löwdin's projections in the DFT code, Au's d orbitals hold 9.69 electrons, and dxy + dx²−y² − (dxz + dyz)/2 − dz² is +0.06, with z along the axis of Vzz. These counts move charge from anions to cations, so they compare only between sites with like neighbours, and to about 0.03 electron. A positive imbalance makes Vzz more positive, but uneven p orbitals, which aren't counted, often outweigh it.", "The isomer shift is against a source in Pt, from the density at the nucleus by a straight line that is fitted to the measured shifts of 12 sites. It misses those by nearly a fifth of their range, so the shift isn't given as a value.", "The remaining notes are on the crystal's structure and ground state.", "The magnetic order is undecided, since the lowest states are too close to rank with confidence. DFT often gives a metal weak moments that the real one lacks, so this one's may not be real."]}, "run_times": {"this_property": ["r²SCAN single point with electric field gradients (16 atoms, 864 k-points, spin-polarised): 4.4 min on 16 vCPUs (Intel Xeon).", "r²SCAN single point with electric field gradients on a coarser k-mesh as a check (16 atoms, 360 k-points, spin-polarised): 1.9 min on 16 vCPUs (Intel Xeon).", "r²SCAN single point (16 atoms, 960 k-points, spin-polarised): 7.5 min on 16 vCPUs (Intel Xeon).", "Together these used 3.7 vCPU-hours."]}}